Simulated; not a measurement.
{"formula": "Na3AgF6", "space_group": "P2_1/c", "property": "Bader charges", "method": {"name": "r²SCAN, with Bader's analysis of the density", "program": "our DFT code", "known_error": "In our tests on over 100 crystals, our DFT code's and VASP's mean charges of an element differed by 0.01 e in the median, and by about 0.3 e at most, in perchlorates, where our DFT code's match a calculation with all the electrons."}, "notes": ["A Bader charge is not an oxidation state: in a salt it's usually smaller, and in an alloy it also counts how the atoms share the space.", "Our own script averages the atoms' charges, and gives any maximum of the density on a bond between two like atoms of a non-metal or metalloid to those atoms.", "The remaining notes are on the crystal's structure and ground state.", "r²SCAN can choose the wrong magnetic order, or give one to a crystal that really has none."], "caution": "The crystal's structure or ground state is in some doubt; see the notes after the results.", "values": {"mean_charges_e": {"Na": 0.91, "Ag": 1.57, "F": -0.72}, "mean_basin_volumes_Å3": {"Na": 8.2, "Ag": 12.4, "F": 15.6}}, "structure": {"cell": {"a": 5.559, "b": 5.849, "c": 9.681, "beta": 123.71}, "sites": [["Na", "2a", 0, 0, 0], ["Na", "4e", 0.2177, 0.0652, 0.7391], ["Ag", "2d", 0.5, 0, 0.5], ["F", "4e", 0.1373, 0.1822, 0.4418], ["F", "4e", 0.2397, 0.7098, 0.4168], ["F", "4e", 0.3985, 0.0719, 0.2628]], "relaxed_in": "r²SCAN", "starting_structure": "a calculated one from the Alexandria database"}, "ground_state": {"method": "r²SCAN", "program": "our DFT code", "energy_above_hull_meV_per_atom": 23, "magnetic_order": "ferromagnetic"}, "notes_on_the_results": {"notes": ["The remaining notes are on the crystal's structure and ground state.", "Without a U, the gap in r²SCAN of a compound with moments on an open d shell can be several times too narrow."]}, "run_times": {"this_property": ["Our DFT code, r²SCAN single point with Bader charges (20 atoms, 192 k-points, spin-polarised): 73 s on 16 vCPUs (Intel Xeon)."]}}